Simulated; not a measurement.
{"formula": "CsPaSb2", "space_group": "R-3m", "property": "orbital make-up of the electronic states", "method": {"name": "r²SCAN+rVV10, with Löwdin's projections of the states", "program": "our DFT code", "known_error": "In our tests on 61 crystals, our DFT code and VASP agreed within 0.05 eV on a centre and 1 point on a share nine times in ten, but another choice of orbitals often changes a share by 10 to 60% of itself, and typically moves a centre by 0.1 eV, or by 0.3 for an early metal's d and 0.7 for a metal's p."}, "notes": ["Our DFT code projects the states on free atoms' orbitals, made orthogonal by Löwdin's method, and our own script averages over energy, so counts and shares are approximate.", "A shell's centre is the mean energy of the middle 80% of its filled states, over all its element's atoms, and its marks are the means around their 10% and 90% points. Its count includes its share of the bonds, so a formally empty shell has one too.", "Energies are from the valence-band top, and states are counted down to −12 eV, or −17 for Cs 5p, Pa 6d, Sb 5s and Sb 5p. A shell may have gaps between its marks, so its centre is a mean and needn't be a level. Weight in a distant band can pull a mark far out, and the centre too.", "In reality the 5f states of Pa are much changed by spin–orbit coupling and by correlation, which are left out, so their figures are only a rough guide.", "The shares of the highest filled and the lowest empty state are means over any states that are degenerate with them. Those within 0.3 eV can differ, since a flatter band nearby can outweigh that state.", "The rest of the states lies in shells that aren't named, such as most elements' outer s, or in no orbital, as between the atoms. Most metals' empty p shells aren't projected on, so their neighbours' counts and shares take in part of that weight.", "The empty d shell of Cs isn't projected on, so the other atoms' shares take in part of that weight.", "The d shell of Pa is wide enough to take in part of the neighbours' states, so its weight in the filled states can be too high.", "These states are calculated without spin–orbit coupling, which would split Cs 5p and Sb 5p.", "The remaining notes are on the crystal's structure and ground state.", "Few compounds of Pa have been made, so a missing competing phase is likelier than usual.", "Without spin–orbit coupling, a narrow gap in r²SCAN+rVV10 of a compound of Sb, Te, Hg or Tl can be too wide as well as too narrow.", "With spin–orbit coupling a gap in r²SCAN+rVV10 is usually too narrow, so it needn't be nearer the real one than the gap without."], "values": {"filled_shells": {"Cs 5p": {"electrons_per_atom": 6.0, "centre_eV": -9.05, "lower_mark_eV": -9.4, "upper_mark_eV": -8.4}, "Pa 6d": {"electrons_per_atom": 2.9, "centre_eV": null, "lower_mark_eV": null, "upper_mark_eV": -0.7}, "Pa 5f": {"electrons_per_atom": 1.6, "centre_eV": -0.43, "lower_mark_eV": -1.7, "upper_mark_eV": -0.1}, "Sb 5s": {"electrons_per_atom": 1.5, "centre_eV": -7.97, "lower_mark_eV": -9.0, "upper_mark_eV": -6.6}, "Sb 5p": {"electrons_per_atom": 3.7, "centre_eV": -1.18, "lower_mark_eV": -2.4, "upper_mark_eV": -0.2}}, "shares_within_0.3_eV_of_the_valence_band_top_percent": {"Sb 5p": 56, "Pa 5f": 37, "Pa 6d": 3, "the rest": 4}, "shares_within_0.3_eV_of_the_conduction_band_bottom_percent": {"Pa 5f": 93, "Pa 6d": 5, "Sb 5p": 1, "the rest": 2}, "shares_of_the_highest_filled_state_percent": {"Sb 5p": 53, "Pa 5f": 43, "the rest": 3}, "shares_of_the_lowest_empty_state_percent": {"Pa 5f": 96, "the rest": 4}}, "structure": {"cell": {"a": 4.541, "c": 26.431}, "sites": [["Cs", "3a", 0, 0, 0], ["Pa", "3b", 0, 0, 0.5], ["Sb", "6c", 0, 0, 0.2266]], "relaxed_in": "r²SCAN+rVV10", "starting_structure": "a calculated one from the Alexandria database"}, "ground_state": {"method": "r²SCAN+rVV10", "program": "our DFT code", "energy_above_hull_meV_per_atom": 32, "magnetic_order": "none"}, "notes_on_the_results": {"notes": ["Part of Pa 6d lies far down, among the s bands, which pull its lower mark down to −8.0 eV, and can pull its centre too, which comes out at −2.27 eV, so neither is given as a value.", "The highest energy at which Cs 5p holds most of the states is −8.70 eV, with no empty range between that and the next filled states."]}, "run_times": {"this_property": ["Our DFT code, r²SCAN+rVV10 single point with density of states (4 atoms, 8×8×8 k-mesh, 14×14×14 k-mesh for the density of states): 17 s on 16 vCPUs (Intel Xeon)."]}}